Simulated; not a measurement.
{"formula": "TlNp2Br8", "space_group": "P-1", "property": "magnetic ground state among collinear orders", "method": {"name": "r²SCAN+U (U = 1 eV on Np)", "program": "dft", "known_error": "Our tests don't give its error for the magnetic order of a compound of Np or Pu, and it can choose the wrong order, or give one to a crystal that really has none. Its competing phases and elements may have used any of our builds. Put on one zero, their energies agreed within 0.13 meV per atom in nine of ten, but about one magnetic run in fifty ended in another state."}, "notes": ["The moments are spins alone, and a site's is that within a sphere whose radius is about 0.4 of its atom's shortest bond.", "A label such as Br1 counts that element's sites, in the structure's order.", "The values with spin–orbit coupling rest on a further run, with no atom moved and the spins started along c. All the others leave it out. A small change in an actinide's spin doesn't show that the coupling matters little.", "The polarisation is averaged over about 0.1 eV.", "The moments on neptunium are the spins alone, without the orbital moment, which opposes the spin and is usually as large or larger. The real moments on neptunium, and their order, may be quite different, or they may vanish."], "caution": "Some of these results are doubtful; see the notes after them.", "structure": {"cell": {"a": 5.908, "b": 7.519, "c": 8.374, "alpha": 111.27, "beta": 93.97, "gamma": 96.46}, "sites": [["Tl", "1a", 0, 0, 0], ["Np", "2i", 0.4797, 0.6709, 0.3129], ["Br", "2i", 0.0152, 0.6968, 0.2152], ["Br", "2i", 0.2228, 0.3759, 0.4166], ["Br", "2i", 0.3401, 0.9337, 0.6391], ["Br", "2i", 0.4775, 0.7044, 0.9544]], "relaxed_in": "r²SCAN+U (U = 1 eV on Np)", "starting_structure": "a calculated one from the Alexandria database"}, "values": {"magnetic_order": "ferromagnetic", "kind_of_order_is_decided_in_this_method": false, "net_moment_μB_per_formula_unit": 7.0, "magnetisation_T": 0.24, "site_moments_μB": {"Np": 3.45, "Br1": -0.04, "Br2": -0.06, "Br4": -0.03, "Br3": -0.05}, "spin_polarisation_at_fermi_level_percent": 100, "whole_band_gap_of_the_insulating_spin_eV": 3.1, "with_spin_orbit": {"sizes_of_spin_moments_μB": {"Np": 3.29}, "net_spin_moment_μB_per_formula_unit": 6.76}, "without_it_on_the_same_k_points": {"sizes_of_spin_moments_μB": {"Np": 3.45}, "net_spin_moment_μB_per_formula_unit": 7.0}, "list_of_orders": [{"order": "parallel spins", "energy_meV_per_magnetic_atom": 0}, {"order": "spins opposed in none of the Np–Np pairs at 4.77 Å, all at 4.97 Å and none at 5.91 Å", "energy_meV_per_magnetic_atom": 1.0}, {"order": "spins opposed in none of the Np–Np pairs at 4.77 Å, all at 4.97 Å and all at 5.91 Å", "energy_meV_per_magnetic_atom": 5.2}, {"order": "spins opposed in none of the Np–Np pairs at 4.77 Å, none at 4.97 Å and all at 5.91 Å", "energy_meV_per_magnetic_atom": 5.3}]}, "ground_state": {"method": "r²SCAN+U", "program": "dft", "energy_above_hull_meV_per_atom": 52}, "notes_on_the_results": {"notes": ["By their coarse meshes of k-points, the list's energies can be several meV off.", "The crystal's relaxation moved far from the starting structure.", "The crystal's relaxation began in space group C2/m with 11 atoms in the primitive cell, and didn't keep that symmetry.", "The magnetic order is undecided, since the lowest states are too close to rank with confidence. One of them has opposed spins and no net moment, and the values are for another. The pairs that Br bridges at over 140° are Np–Br–Np at 5.91 Å (146°).", "This is the lowest state found from 22 collinear starts. The list's distances and energies, per Np, are from rougher runs with fewer k-points, on the structure relaxed from parallel spins. With the full k-points, and relaxed only where that promised a gain, the best other state lies 1.1 meV per Np higher. The list leaves out further states, from +6.1 up.", "The electrons with a U may settle in several states, and this is the lowest that a search found in this cell. The orbitals with a U have less symmetry than the starting structure, and the atoms were free to follow. An order of f orbitals can distort a crystal far more here than it really does.", "It is a half-metal, with its gap in the minority spin.", "The crystal comes out as a metal with its U, which suits insulators: a U favours moments, and an order of charges or orbitals that would open a gap can be missed.", "Spin–orbit coupling takes the ground state's density of states at the Fermi level from 0.31 to 0.40 per eV per atom."]}}